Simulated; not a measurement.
{"formula": "Y2MgTe4", "space_group": "C2/m", "property": "band gap under pressure", "method": {"name": "r²SCAN+rVV10, from cells of slightly less and more volume with the shape and atoms relaxed, at 0 K", "program": "dft", "known_error": "In our tests of r²SCAN on nine mostly stiff crystals without moments, the gap's dE/d ln V was on average 1.0 eV from the measured one and its dE/dP 7 meV per GPa, though a soft crystal's error per GPa can be many times that."}, "notes": ["The slopes leave out spin–orbit coupling, which can change them.", "The remaining notes are on the crystal's structure and ground state.", "The gap in r²SCAN+rVV10 is typically 20 to 30% too narrow, by our tests.", "With spin–orbit coupling a gap in r²SCAN+rVV10 is usually too narrow, so it needn't be nearer the real one than the gap without."], "structure": {"cell": {"a": 15.713, "b": 4.3, "c": 7.508, "beta": 118.04}, "sites": [["Y", "4i", 0.2622, 0, 0.2751], ["Mg", "2a", 0, 0, 0], ["Te", "4i", 0.1145, 0, 0.4374], ["Te", "4i", 0.3733, 0, 0.0292]], "relaxed_in": "r²SCAN+rVV10", "starting_structure": "a calculated one from the Alexandria database"}, "values": {"gap_slope_with_pressure_meV_per_GPa": -95.0, "gap_slope_with_log_volume_eV": 3.76, "least_direct_gap_slope_with_log_volume_eV": 3.56, "hydrostatic_bulk_modulus_GPa": 39.5}, "ground_state": {"method": "r²SCAN+rVV10", "program": "dft", "energy_above_hull_meV_per_atom": 14, "band_gap_eV": 1.24, "band_gap_with_spin_orbit_eV": 0.97, "magnetic_order": "none"}, "notes_on_the_results": {"notes": ["With 2% less and more volume (steps of 0.02 in ln V), and the shape and atoms relaxed, the pressure changes by +0.83 and −0.76 GPa, which is a bulk modulus of 39.5 GPa. Each 1% of volume changes a by 0.37%, b by 0.33% and c by 0.34%, and the angles too.", "The r²SCAN+rVV10 gap changes by −77 meV when squeezed and by +73 meV when stretched, so dE/d ln V is 3.76 eV and dE/dP is −95.0 meV per GPa.", "The least direct gap changes by −73 meV when squeezed and by +69 meV when stretched, so its dE/d ln V is 3.56 eV and its dE/dP is −89.9 meV per GPa."]}, "run_times": {"this_property": ["r²SCAN+rVV10 relaxation in a fixed cell, 7 runs (7 atoms, 200 k-points): from 6 s (1 step) to 21 s (5 steps) on 16 vCPUs (Intel Xeon), summing to 98 s.", "r²SCAN+rVV10 single point with band energies, 3 runs (7 atoms, 48 k-points, bands at 35 k-points): 12 to 21 s each on 4 vCPUs (Intel Xeon), summing to 46 s.", "Together these used 29 vCPU-minutes."]}}